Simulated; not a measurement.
{"material": "amorphous Ta₀.₆Al₀.₄O₂.₁ on InGaAs₂", "family": "amorphous insulators on silicon, germanium and other cubic channels", "design": {"channel": "InGaAs2", "host": "Ta", "guest": "Al", "share": 0.4, "nitrogen": 0}, "what": "one periodic stack of amorphous Ta₀.₆Al₀.₄O₂.₁ and InGaAs₂(001), with two interfaces", "formula": "Al19Ga24In24Ta29As40O113", "method": "A stack is periodic, with two abrupt interfaces on InGaAs₂(001), and has no native oxide, interlayer, hydrogen or fixed charge. Both of the channel's faces end in Ga and In. The insulator has just enough extra anions to take the electrons of the faces' cut bonds. The channel is an unstrained, ordered cell of eight atoms, and not a random alloy. The insulator was melted and quenched between the faces by the learned potential PET-MAD, with every mass set to 25 u, under restraints that keep the channel whole, its back bonds free of anions, the anions apart and the film unpolarised. Then r²SCAN relaxed it for up to about eight steps at one k-point, with the channel's inner planes held, and lined up the two sides by the potentials at their atoms. The insulator's edges are medians over 6 cells of the glass alone, which PET-MAD quenched and r²SCAN relaxed. They are from PBE0 with 1/ε∞ of exact exchange, in one snapshot of PET-MAD's zero-point and 300 K vibrations. The channel's edges are HSE06's at r²SCAN's lattice, with the valence edge raised as spin–orbit coupling raises r²SCAN's. The code is our DFT code, but for the channel's lattice and spin–orbit shift and the glass's ε∞, which are VASP's.", "check_against_measurements": {"summary": "This method failed its check, against internal photoemission from one group on 12 channels and photoemission from seven groups on silicon. Between channels, a change in the insulator's conduction edge over the channel's valence edge was 0.68 eV off (root mean square), where 0.5 was allowed and predicting no change gives 0.70. A change of insulator was 0.69 eV off for electrons, against 0.64, and 0.87 for holes, against 0.92. Without silica, both were about twice as far off as predicting no change. Against internal photoemission, the conduction edges of insulators other than silica lay 0.5 eV too low on silicon, on average, and 0.5 eV too high on germanium. Barriers for holes were 0.7 eV too high on average, and Al₂O₃'s and HfO₂'s on silicon 0.9 to 2.3 eV too high. Nine of the alloy channels weren't compared, SiGe among them. The channel's gap, which the barrier for electrons subtracts, is unchecked, as are the density, the permittivity and the bonds.", "properties": {}}, "caveats": ["The potential feels no long-range field, and it sets where the ions near the interface end up, and so the interface's dipole. Melting eight pairs again in r²SCAN moved their mean barriers by up to 0.7 eV, and the standard errors leave that out.", "A stack has a gap if r²SCAN gives it over 0.3 eV at its one k-point. The others are averaged in, and the mean is unsound if they are the majority.", "By our own rule, a cell is partly crystallised if its cations' strongest Bragg peak is over half a perfect crystal's. Glassy ones have 0.15 to 0.4 of it, and some lie between.", "The hybrid's gaps of these glasses can miss those of real films by about 2 eV either way. Silica's is 9.9 eV against a measured 8.9 (Afanas'ev and Stesmans, 2000)."], "this_stack": {"electron_barrier_ev": 2.442, "hole_barrier_ev": 3.407, "r2scan_gap_at_one_k_point_ev": 1.416}, "mean_of_all_stacks": {"electron_barrier_ev": 2.43, "hole_barrier_ev": 3.416, "percent_with_a_gap": 100.0}, "partly_crystallised": false, "strongest_bragg_peak_of_the_cations": 0.221, "mean_atom_of_the_channel_faces": {"bonds_to_insulator_anions": 2.188, "bonds_to_insulator_cations": 0.312, "bonds_along_the_face": 0.0, "share_with_under_four_bonds": 0.0}, "largest_force_left_ev_angstrom": 0.059, "quench_ps": 13.8, "structure_from_learned_potential": {"lattice_angstrom": [[11.782, 0.0, 0.0], [0.0, 11.782, 0.0], [0.0, 0.0, 32.999]], "sites_fractional": [["Ga", 0.0313, 0.0463, 0.4449], ["In", 0.2843, 0.2792, 0.4391], ["Ga", 0.022, 0.4805, 0.4366], ["In", 0.2059, 0.7304, 0.4448], ["Ga", 0.4771, 0.9659, 0.4478], ["In", 0.811, 0.2868, 0.4455], ["Ga", 0.5072, 0.5134, 0.4412], ["In", 0.7314, 0.7239, 0.4465], ["As", 0.138, 0.3768, 0.3905], ["As", 0.4001, 0.1225, 0.4039], ["As", 0.1052, 0.884, 0.4028], ["As", 0.3784, 0.6368, 0.402], ["As", 0.628, 0.3752, 0.404], ["As", 0.8919, 0.1325, 0.3988], ["As", 0.6194, 0.8731, 0.4035], ["As", 0.8848, 0.6176, 0.4025], ["Ga", 0.005, 0.2533, 0.3539], ["In", 0.2534, 0.0027, 0.359], ["Ga", 0.996, 0.7515, 0.3578], ["In", 0.2648, 0.5154, 0.3525], ["Ga", 0.5108, 0.2517, 0.3584], ["In", 0.7493, 0.0015, 0.3578], ["Ga", 0.4994, 0.7544, 0.3575], ["In", 0.7489, 0.5001, 0.3558], ["As", 0.1151, 0.125, 0.3124], ["As", 0.385, 0.375, 0.3124], ["As", 0.1151, 0.625, 0.3124], ["As", 0.385, 0.875, 0.3124], ["As", 0.6151, 0.125, 0.3124], ["As", 0.885, 0.375, 0.3124], ["As", 0.6151, 0.625, 0.3124], ["As", 0.885, 0.875, 0.3124], ["Ga", 0.0, 0.0, 0.2678], ["In", 0.25, 0.25, 0.2678], ["Ga", 0.0, 0.5, 0.2678], ["In", 0.25, 0.75, 0.2678], ["Ga", 0.5, 0.0, 0.2678], ["In", 0.75, 0.25, 0.2678], ["Ga", 0.5, 0.5, 0.2678], ["In", 0.75, 0.75, 0.2678], ["As", 0.1151, 0.375, 0.2231], ["As", 0.385, 0.125, 0.2231], ["As", 0.1151, 0.875, 0.2231], ["As", 0.385, 0.625, 0.2231], ["As", 0.6151, 0.375, 0.2231], ["As", 0.885, 0.125, 0.2231], ["As", 0.6151, 0.875, 0.2231], ["As", 0.885, 0.625, 0.2231], ["Ga", 0.0, 0.25, 0.1785], ["In", 0.25, 0.0, 0.1785], ["Ga", 0.0, 0.75, 0.1785], ["In", 0.25, 0.5, 0.1785], ["Ga", 0.5, 0.25, 0.1785], ["In", 0.75, 0.0, 0.1785], ["Ga", 0.5, 0.75, 0.1785], ["In", 0.75, 0.5, 0.1785], ["As", 0.1151, 0.125, 0.1339], ["As", 0.385, 0.375, 0.1339], ["As", 0.1151, 0.625, 0.1339], ["As", 0.385, 0.875, 0.1339], ["As", 0.6151, 0.125, 0.1339], ["As", 0.885, 0.375, 0.1339], ["As", 0.6151, 0.625, 0.1339], ["As", 0.885, 0.875, 0.1339], ["Ga", 0.998, 0.0084, 0.0867], ["In", 0.2442, 0.2562, 0.0864], ["Ga", 0.0013, 0.4974, 0.0915], ["In", 0.2416, 0.7612, 0.089], ["Ga", 0.5017, 0.9987, 0.0901], ["In", 0.7478, 0.2528, 0.0872], ["Ga", 0.4908, 0.5076, 0.0915], ["In", 0.7469, 0.7571, 0.0886], ["As", 0.1125, 0.3933, 0.0407], ["As", 0.3851, 0.1203, 0.0462], ["As", 0.1215, 0.8938, 0.0395], ["As", 0.3715, 0.6276, 0.0469], ["As", 0.6106, 0.3934, 0.0495], ["As", 0.8794, 0.1274, 0.0403], ["As", 0.6204, 0.8887, 0.0422], ["As", 0.8875, 0.6228, 0.0505], ["Ga", 0.9685, 0.2847, 0.0016], ["In", 0.3011, 0.9785, 0.9923], ["Ga", 0.005, 0.7445, 0.0081], ["In", 0.2065, 0.5618, 0.9959], ["Ga", 0.5105, 0.2509, 0.0097], ["In", 0.7154, 0.0445, 0.9911], ["Ga", 0.5011, 0.7461, 0.0085], ["In", 0.7451, 0.5129, 0.004], ["O", 0.776, 0.1573, 0.6328], ["O", 0.0283, 0.7713, 0.6064], ["O", 0.9461, 0.2514, 0.8762], ["O", 0.738, 0.4084, 0.6632], ["O", 0.6079, 0.8321, 0.6783], ["Ta", 0.8528, 0.8124, 0.9281], ["O", 0.1953, 0.1943, 0.6173], ["O", 0.9181, 0.9305, 0.7954], ["Al", 0.839, 0.8138, 0.5418], ["O", 0.5998, 0.1356, 0.5637], ["O", 0.5967, 0.6497, 0.9795], ["O", 0.2671, 0.6255, 0.7345], ["O", 0.4309, 0.6295, 0.8035], ["O", 0.1722, 0.9921, 0.8015], ["Ta", 0.3603, 0.7406, 0.7735], ["O", 0.1156, 0.4095, 0.8623], ["O", 0.9638, 0.1203, 0.5888], ["Al", 0.003, 0.618, 0.5125], ["O", 0.4742, 0.8991, 0.8959], ["O", 0.9928, 0.8914, 0.9244], ["O", 0.6755, 0.9701, 0.7732], ["O", 0.0675, 0.2009, 0.538], ["Ta", 0.1981, 0.1423, 0.8181], ["O", 0.9966, 0.4301, 0.9212], ["Ta", 0.0143, 0.5427, 0.876], ["O", 0.1023, 0.6864, 0.9698], ["Al", 0.6015, 0.6576, 0.5223], ["O", 0.5979, 0.9223, 0.5902], ["O", 0.4297, 0.7829, 0.7253], ["O", 0.3795, 0.4596, 0.8636], ["O", 0.8531, 0.4992, 0.8719], ["O", 0.4364, 0.2652, 0.723], ["O", 0.748, 0.3219, 0.5015], ["O", 0.3804, 0.0813, 0.5814], ["O", 0.9454, 0.5565, 0.6298], ["O", 0.2638, 0.7111, 0.5849], ["O", 0.1424, 0.1595, 0.8714], ["O", 0.9757, 0.7639, 0.5241], ["Ta", 0.638, 0.934, 0.8937], ["Al", 0.694, 0.5437, 0.6824], ["O", 0.4557, 0.3203, 0.538], ["Ta", 0.8158, 0.3137, 0.6292], ["O", 0.247, 0.3931, 0.7117], ["O", 0.446, 0.2569, 0.6249], ["O", 0.2482, 0.3165, 0.9137], ["O", 0.0835, 0.5967, 0.4678], ["Ta", 0.0642, 0.8773, 0.7888], ["O", 0.0936, 0.6084, 0.5543], ["Al", 0.3896, 0.8036, 0.9231], ["O", 0.0707, 0.9172, 0.733], ["Ta", 0.4432, 0.0926, 0.897], ["O", 0.6379, 0.5857, 0.8619], ["O", 0.7455, 0.3152, 0.9092], ["Al", 0.0913, 0.2665, 0.4917], ["Al", 0.6104, 0.334, 0.8948], ["O", 0.5432, 0.4552, 0.9208], ["O", 0.2222, 0.4744, 0.7913], ["O", 0.2478, 0.8349, 0.913], ["O", 0.0032, 0.7249, 0.7659], ["O", 0.2203, 0.5493, 0.6464], ["O", 0.5834, 0.7091, 0.5738], ["O", 0.6342, 0.1927, 0.9871], ["O", 0.1226, 0.401, 0.5845], ["O", 0.1105, 0.9445, 0.5549], ["O", 0.5135, 0.0084, 0.5001], ["O", 0.3512, 0.0782, 0.8451], ["Ta", 0.1028, 0.7844, 0.9008], ["O", 0.8089, 0.5589, 0.7165], ["O", 0.5584, 0.5869, 0.6923], ["O", 0.6572, 0.5251, 0.5388], ["O", 0.2234, 0.3371, 0.4971], ["O", 0.7335, 0.6572, 0.6475], ["Ta", 0.6487, 0.7862, 0.6201], ["Al", 0.4259, 0.7285, 0.5801], ["O", 0.4802, 0.2511, 0.8975], ["Ta", 0.7809, 0.4313, 0.5388], ["O", 0.5872, 0.0639, 0.9236], ["O", 0.0716, 0.5438, 0.725], ["O", 0.9704, 0.2891, 0.6436], ["O", 0.9821, 0.9805, 0.6505], ["O", 0.3753, 0.8535, 0.4601], ["O", 0.0502, 0.2278, 0.9571], ["O", 0.7377, 0.7826, 0.7389], ["O", 0.7715, 0.8959, 0.6356], ["O", 0.7552, 0.9177, 0.8554], ["O", 0.8194, 0.6287, 0.7987], ["O", 0.3216, 0.4936, 0.5585], ["Ta", 0.8997, 0.6964, 0.6341], ["O", 0.7535, 0.5417, 0.941], ["Ta", 0.3095, 0.3244, 0.7565], ["Al", 0.8377, 0.4156, 0.9282], ["Al", 0.3477, 0.404, 0.5163], ["O", 0.4644, 0.6793, 0.9124], ["O", 0.5617, 0.0311, 0.849], ["Al", 0.4508, 0.9969, 0.8147], ["O", 0.8069, 0.131, 0.8146], ["O", 0.4371, 0.3998, 0.7823], ["O", 0.8351, 0.9801, 0.7094], ["O", 0.6021, 0.6147, 0.4677], ["O", 0.8376, 0.3783, 0.8031], ["O", 0.4126, 0.3279, 0.9758], ["Al", 0.2056, 0.5301, 0.6985], ["Ta", 0.1276, 0.6015, 0.7732], ["O", 0.402, 0.8339, 0.9755], ["O", 0.2806, 0.2866, 0.8189], ["O", 0.9595, 0.0259, 0.4918], ["O", 0.9268, 0.7613, 0.6891], ["Ta", 0.0901, 0.2826, 0.9069], ["O", 0.68, 0.3505, 0.5882], ["Ta", 0.69, 0.9341, 0.7189], ["O", 0.4428, 0.6756, 0.5234], ["O", 0.8016, 0.7401, 0.586], ["Al", 0.9659, 0.9096, 0.6972], ["O", 0.2464, 0.179, 0.7582], ["O", 0.2146, 0.7678, 0.5078], ["Ta", 0.1241, 0.7898, 0.5605], ["O", 0.4411, 0.0474, 0.765], ["O", 0.1455, 0.6295, 0.8891], ["Ta", 0.9079, 0.2455, 0.8227], ["O", 0.3556, 0.0767, 0.6716], ["O", 0.1327, 0.1634, 0.4553], ["O", 0.6869, 0.771, 0.9112], ["Ta", 0.5412, 0.2715, 0.5806], ["Al", 0.0007, 0.0463, 0.5417], ["O", 0.7647, 0.9564, 0.9358], ["O", 0.9397, 0.6924, 0.8995], ["Ta", 0.4977, 0.0021, 0.5566], ["Al", 0.2503, 0.4182, 0.8408], ["Ta", 0.0655, 0.2555, 0.5967], ["O", 0.8586, 0.379, 0.9814], ["O", 0.6157, 0.3807, 0.8437], ["O", 0.8838, 0.5323, 0.5147], ["O", 0.3406, 0.0652, 0.9373], ["O", 0.5962, 0.0618, 0.6992], ["O", 0.4068, 0.859, 0.806], ["Ta", 0.4512, 0.1114, 0.7149], ["O", 0.886, 0.359, 0.5781], ["O", 0.7275, 0.7629, 0.5088], ["Ta", 0.2022, 0.541, 0.5904], ["O", 0.0312, 0.5672, 0.8196], ["O", 0.3997, 0.4273, 0.4669], ["O", 0.0471, 0.2046, 0.7998], ["Al", 0.3361, 0.1504, 0.6261], ["O", 0.0771, 0.831, 0.8489], ["Al", 0.7847, 0.9849, 0.8099], ["Ta", 0.5042, 0.4891, 0.8201], ["Ta", 0.6072, 0.6164, 0.9208], ["O", 0.6302, 0.5202, 0.7857], ["Ta", 0.8603, 0.0191, 0.6189], ["Ta", 0.7498, 0.5059, 0.8255], ["Ta", 0.8532, 0.6816, 0.7456], ["Al", 0.5021, 0.72, 0.6855], ["O", 0.1997, 0.752, 0.7891], ["O", 0.8656, 0.7779, 0.9807], ["O", 0.9797, 0.3532, 0.4687], ["O", 0.3067, 0.5268, 0.9467], ["O", 0.8702, 0.9532, 0.5628], ["O", 0.4008, 0.8652, 0.5535], ["Al", 0.3633, 0.794, 0.5079], ["O", 0.4725, 0.7409, 0.6323], ["Ta", 0.3806, 0.4022, 0.9283]]}, "structure_after_r2scan": {"lattice_angstrom": [[11.782, 0.0, 0.0], [0.0, 11.782, 0.0], [0.0, 0.0, 32.999]], "sites_fractional": [["Ga", 0.0287, 0.038, 0.4466], ["In", 0.2793, 0.2694, 0.4401], ["Ga", 0.0205, 0.4743, 0.4377], ["In", 0.2057, 0.724, 0.4464], ["Ga", 0.4779, 0.9592, 0.4489], ["In", 0.8087, 0.2826, 0.4458], ["Ga", 0.5042, 0.5079, 0.442], ["In", 0.7293, 0.7173, 0.4474], ["As", 0.137, 0.3715, 0.3915], ["As", 0.4013, 0.1178, 0.405], ["As", 0.1051, 0.878, 0.4039], ["As", 0.3776, 0.6341, 0.403], ["As", 0.6267, 0.3708, 0.4049], ["As", 0.8921, 0.1285, 0.3998], ["As", 0.6193, 0.8681, 0.404], ["As", 0.885, 0.6136, 0.4036], ["Ga", 0.0028, 0.2508, 0.3543], ["In", 0.2518, 0.0002, 0.3597], ["Ga", 0.9959, 0.7495, 0.3578], ["In", 0.2623, 0.5127, 0.3534], ["Ga", 0.5087, 0.25, 0.3584], ["In", 0.7487, 1.0, 0.3581], ["Ga", 0.4983, 0.7521, 0.3576], ["In", 0.7469, 0.4978, 0.3564], ["As", 0.1151, 0.125, 0.3124], ["As", 0.385, 0.375, 0.3124], ["As", 0.1151, 0.625, 0.3124], ["As", 0.385, 0.875, 0.3124], ["As", 0.6151, 0.125, 0.3124], ["As", 0.885, 0.375, 0.3124], ["As", 0.6151, 0.625, 0.3124], ["As", 0.885, 0.875, 0.3124], ["Ga", 0.0, 0.0, 0.2678], ["In", 0.25, 0.25, 0.2678], ["Ga", 0.0, 0.5, 0.2678], ["In", 0.25, 0.75, 0.2678], ["Ga", 0.5, 0.0, 0.2678], ["In", 0.75, 0.25, 0.2678], ["Ga", 0.5, 0.5, 0.2678], ["In", 0.75, 0.75, 0.2678], ["As", 0.1151, 0.375, 0.2231], ["As", 0.385, 0.125, 0.2231], ["As", 0.1151, 0.875, 0.2231], ["As", 0.385, 0.625, 0.2231], ["As", 0.6151, 0.375, 0.2231], ["As", 0.885, 0.125, 0.2231], ["As", 0.6151, 0.875, 0.2231], ["As", 0.885, 0.625, 0.2231], ["Ga", 0.0, 0.25, 0.1785], ["In", 0.25, 0.0, 0.1785], ["Ga", 0.0, 0.75, 0.1785], ["In", 0.25, 0.5, 0.1785], ["Ga", 0.5, 0.25, 0.1785], ["In", 0.75, 0.0, 0.1785], ["Ga", 0.5, 0.75, 0.1785], ["In", 0.75, 0.5, 0.1785], ["As", 0.1151, 0.125, 0.1339], ["As", 0.385, 0.375, 0.1339], ["As", 0.1151, 0.625, 0.1339], ["As", 0.385, 0.875, 0.1339], ["As", 0.6151, 0.125, 0.1339], ["As", 0.885, 0.375, 0.1339], ["As", 0.6151, 0.625, 0.1339], ["As", 0.885, 0.875, 0.1339], ["Ga", 0.9991, 0.0045, 0.0868], ["In", 0.2465, 0.2526, 0.0866], ["Ga", 0.0047, 0.4931, 0.0915], ["In", 0.2437, 0.7584, 0.0888], ["Ga", 0.5033, 0.9955, 0.0898], ["In", 0.7498, 0.249, 0.0876], ["Ga", 0.4931, 0.5034, 0.0914], ["In", 0.7491, 0.7542, 0.0889], ["As", 0.1119, 0.3842, 0.0407], ["As", 0.382, 0.1119, 0.0467], ["As", 0.1199, 0.8877, 0.0388], ["As", 0.3696, 0.6186, 0.0474], ["As", 0.6095, 0.3847, 0.0495], ["As", 0.8764, 0.1182, 0.0407], ["As", 0.6192, 0.8797, 0.0421], ["As", 0.8862, 0.6153, 0.0514], ["Ga", 0.9654, 0.2744, 0.0027], ["In", 0.3008, 0.9668, 0.9928], ["Ga", 0.003, 0.7358, 0.0087], ["In", 0.2047, 0.5519, 0.9967], ["Ga", 0.5105, 0.2387, 0.0108], ["In", 0.7158, 0.0308, 0.9904], ["Ga", 0.5013, 0.7337, 0.0091], ["In", 0.7437, 0.5064, 0.0051], ["O", 0.7772, 0.1414, 0.6359], ["O", 0.0296, 0.7547, 0.609], ["O", 0.9403, 0.2256, 0.8757], ["O", 0.7379, 0.3913, 0.6651], ["O", 0.6029, 0.8129, 0.6795], ["Ta", 0.849, 0.79, 0.9279], ["O", 0.1947, 0.1857, 0.6174], ["O", 0.9124, 0.8928, 0.7957], ["Al", 0.838, 0.8014, 0.5433], ["O", 0.6041, 0.1227, 0.5672], ["O", 0.5951, 0.6344, 0.9804], ["O", 0.2643, 0.5967, 0.7352], ["O", 0.4266, 0.6007, 0.8037], ["O", 0.164, 0.964, 0.8048], ["Ta", 0.3572, 0.7131, 0.7737], ["O", 0.1112, 0.3838, 0.8633], ["O", 0.9648, 0.1053, 0.5916], ["Al", 0.0026, 0.6056, 0.5144], ["O", 0.4734, 0.8797, 0.8979], ["O", 0.9895, 0.8677, 0.9242], ["O", 0.6708, 0.9462, 0.7729], ["O", 0.061, 0.1903, 0.539], ["Ta", 0.1932, 0.1159, 0.8191], ["O", 0.9905, 0.4059, 0.9217], ["Ta", 0.0097, 0.5176, 0.8763], ["O", 0.0999, 0.6773, 0.9699], ["Al", 0.6014, 0.6456, 0.523], ["O", 0.5989, 0.9095, 0.5926], ["O", 0.4227, 0.758, 0.7253], ["O", 0.3731, 0.4361, 0.8644], ["O", 0.8468, 0.4752, 0.8733], ["O", 0.4373, 0.2361, 0.726], ["O", 0.7477, 0.3099, 0.5029], ["O", 0.3836, 0.0759, 0.5803], ["O", 0.9417, 0.5396, 0.6317], ["O", 0.2646, 0.6976, 0.587], ["O", 0.1387, 0.1345, 0.8727], ["O", 0.9758, 0.7514, 0.5271], ["Ta", 0.6362, 0.9136, 0.8932], ["Al", 0.6931, 0.5267, 0.6833], ["O", 0.4557, 0.3044, 0.5378], ["Ta", 0.8157, 0.2978, 0.6306], ["O", 0.2476, 0.3642, 0.7124], ["O", 0.4444, 0.2475, 0.626], ["O", 0.2406, 0.2954, 0.9164], ["O", 0.0827, 0.5884, 0.4698], ["Ta", 0.0616, 0.8462, 0.7902], ["O", 0.0961, 0.5972, 0.5555], ["Al", 0.387, 0.7855, 0.9246], ["O", 0.0722, 0.8899, 0.7349], ["Ta", 0.4418, 0.0719, 0.8954], ["O", 0.6327, 0.5645, 0.8626], ["O", 0.7403, 0.2939, 0.9133], ["Al", 0.0878, 0.2588, 0.4931], ["Al", 0.6063, 0.3122, 0.8975], ["O", 0.5385, 0.4359, 0.9218], ["O", 0.2186, 0.4442, 0.7914], ["O", 0.2451, 0.8108, 0.9135], ["O", 0.0014, 0.6939, 0.7662], ["O", 0.2222, 0.5272, 0.6472], ["O", 0.5848, 0.6965, 0.5747], ["O", 0.6291, 0.1752, 0.9868], ["O", 0.1202, 0.3909, 0.5847], ["O", 0.1079, 0.9324, 0.5582], ["O", 0.5203, 0.9958, 0.5019], ["O", 0.3474, 0.0526, 0.8439], ["Ta", 0.1002, 0.7582, 0.9028], ["O", 0.8051, 0.5377, 0.7193], ["O", 0.5571, 0.5667, 0.6939], ["O", 0.6541, 0.5118, 0.5398], ["O", 0.2216, 0.3261, 0.4993], ["O", 0.7328, 0.6419, 0.6493], ["Ta", 0.6475, 0.7723, 0.6213], ["Al", 0.4268, 0.7152, 0.5807], ["O", 0.4747, 0.2313, 0.898], ["Ta", 0.7783, 0.4178, 0.5407], ["O", 0.589, 0.0492, 0.9206], ["O", 0.0717, 0.5109, 0.7247], ["O", 0.9711, 0.2766, 0.645], ["O", 0.9801, 0.9628, 0.6528], ["O", 0.3738, 0.8506, 0.4628], ["O", 0.0423, 0.2093, 0.9583], ["O", 0.7313, 0.7609, 0.7394], ["O", 0.7684, 0.8829, 0.6406], ["O", 0.7525, 0.8944, 0.8551], ["O", 0.8136, 0.6103, 0.8006], ["O", 0.3257, 0.4782, 0.5603], ["Ta", 0.8996, 0.681, 0.6357], ["O", 0.7495, 0.5263, 0.9415], ["Ta", 0.3077, 0.2965, 0.7579], ["Al", 0.8321, 0.3982, 0.9294], ["Al", 0.3484, 0.3911, 0.5169], ["O", 0.4589, 0.6595, 0.9148], ["O", 0.555, 0.0054, 0.8477], ["Al", 0.4448, 0.9694, 0.8133], ["O", 0.8079, 0.102, 0.8141], ["O", 0.4356, 0.3677, 0.7854], ["O", 0.8389, 0.9604, 0.7144], ["O", 0.6004, 0.6086, 0.4688], ["O", 0.833, 0.3555, 0.8042], ["O", 0.4099, 0.3118, 0.9767], ["Al", 0.206, 0.5006, 0.6985], ["Ta", 0.1241, 0.5721, 0.7725], ["O", 0.3993, 0.82, 0.9768], ["O", 0.277, 0.2595, 0.8207], ["O", 0.9591, 0.0112, 0.4939], ["O", 0.924, 0.7429, 0.691], ["Ta", 0.0838, 0.2584, 0.9076], ["O", 0.6785, 0.338, 0.5899], ["Ta", 0.6914, 0.9144, 0.7185], ["O", 0.4423, 0.6671, 0.5247], ["O", 0.8016, 0.73, 0.5885], ["Al", 0.9663, 0.8903, 0.6991], ["O", 0.2439, 0.1512, 0.7596], ["O", 0.2149, 0.7599, 0.5101], ["Ta", 0.1237, 0.7777, 0.5622], ["O", 0.4339, 0.012, 0.7626], ["O", 0.1396, 0.6017, 0.8918], ["Ta", 0.9043, 0.2202, 0.8221], ["O", 0.3541, 0.0592, 0.6694], ["O", 0.1304, 0.1548, 0.4575], ["O", 0.6816, 0.7505, 0.9112], ["Ta", 0.5392, 0.2587, 0.5813], ["Al", 0.9993, 0.035, 0.5436], ["O", 0.7607, 0.9345, 0.9359], ["O", 0.9347, 0.6662, 0.9011], ["Ta", 0.5012, 0.9913, 0.5577], ["Al", 0.2454, 0.3917, 0.8411], ["Ta", 0.0629, 0.2456, 0.5972], ["O", 0.8559, 0.3702, 0.9834], ["O", 0.6143, 0.3586, 0.8462], ["O", 0.8836, 0.5207, 0.5191], ["O", 0.3428, 0.0451, 0.9369], ["O", 0.5966, 0.0419, 0.6998], ["O", 0.4021, 0.8297, 0.8073], ["Ta", 0.4484, 0.0846, 0.714], ["O", 0.8848, 0.3398, 0.5791], ["O", 0.7271, 0.752, 0.5106], ["Ta", 0.2055, 0.5279, 0.5909], ["O", 0.0291, 0.5393, 0.8199], ["O", 0.3975, 0.4213, 0.4681], ["O", 0.0452, 0.1815, 0.8006], ["Al", 0.3351, 0.1406, 0.6255], ["O", 0.0736, 0.7981, 0.8497], ["Al", 0.7825, 0.9569, 0.8087], ["Ta", 0.5008, 0.4627, 0.8217], ["Ta", 0.6024, 0.5965, 0.9211], ["O", 0.6262, 0.4942, 0.7869], ["Ta", 0.8597, 0.0035, 0.6207], ["Ta", 0.7461, 0.4834, 0.826], ["Ta", 0.8478, 0.6619, 0.7472], ["Al", 0.5001, 0.6987, 0.686], ["O", 0.1969, 0.7221, 0.7895], ["O", 0.8618, 0.761, 0.981], ["O", 0.9779, 0.3466, 0.4702], ["O", 0.302, 0.5069, 0.948], ["O", 0.8672, 0.9396, 0.565], ["O", 0.4017, 0.8549, 0.5564], ["Al", 0.3637, 0.7872, 0.5097], ["O", 0.4736, 0.7207, 0.633], ["Ta", 0.3743, 0.3824, 0.9289]]}, "definitions": "The barrier for holes is the channel's valence edge less the insulator's, and that for electrons is the insulator's conduction edge less the channel's. By our own rule, the glass's valence edge passes over one filled level for every 20 anions, which in oxides usually puts it 0.2 to 0.7 eV under the highest, and with nitrogen can put it further. Its conduction edge passes over up to as many empty levels that are spread over fewer than ten atoms.", "run_times": ["r²SCAN and HSE06 on the channel's crystal in our DFT code (8 atoms): 279 s on 16 vCPUs (AMD EPYC).", "melt, quench and vibrations of the glass with PET-MAD, 6 runs (105 atoms): 1,544 to 1,998 s each on 4 vCPUs (AMD EPYC, Intel Xeon).", "r²SCAN relaxation of the glass in our DFT code, 6 runs (105 atoms): 143 to 488 s each on 16 vCPUs (AMD EPYC).", "levels of the glass in our DFT code, once with HSE06 and twice with dielectric-dependent PBE0, 6 runs (105 atoms): 181 to 343 s each on 16 vCPUs (AMD EPYC).", "melt and quench of the insulator on the channel with PET-MAD, 10 runs (249 atoms): 1,349 to 2,766 s each on 16 vCPUs (AMD EPYC).", "r²SCAN relaxation of the stack in our DFT code, 10 runs (249 atoms): 269 to 1,065 s each on 16 vCPUs (AMD EPYC, Intel Xeon)."]}